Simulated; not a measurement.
{"property": "formation energy and charge levels of a defect in a 2D semiconductor or insulator", "host": "monolayer WSe₂ (2H)", "formula": "WSe2", "defect": "an adatom of Br", "symbol": "Br_ad", "series": ["Adatoms on monolayer WSe₂, with what is put in changing", "Monolayers with Br as an adatom, with the host changing"], "method": "Plane-wave PAW DFT in our DFT code, on a free-standing monolayer that repeats only in its plane, with no symmetry and no vibrations. r²SCAN+rVV10 made 82 rough relaxations in a cell of 48 sites at one k-point, from different sites, remade bonds, random moves and net spins, and from the lowest neutral shapes among 120 relaxations in the learned potential PET-MAD and in another. r²SCAN+rVV10 relaxed the lowest few at each charge in the main cell of 108 sites at Γ, and HSE06, which has no dispersion here, relaxed the lowest few of those, and each charge's shape at the next. r²SCAN+rVV10 also tried HSE06's lowest. rev-vdW-DF2 relaxed only r²SCAN+rVV10's lowest, or failing that HSE06's. Each of these three functionals has its own lattice, which is held. Forces were brought under 0.025 eV/Å. The charges from −2 to +2 were tried. The screened hybrid is a single point on HSE06's structure. It is r²SCAN with a share of exact exchange that follows the sheet's calculated screening, from 6% at short range to 100% at long range. Spin–orbit coupling is only in the values that name it, which are single points with any moment along the normal. Each listed charge's lowest state in the main cell was tested by our DFT code's search for lower electronic states. A charged cell is corrected to a lone defect by our own form of the dielectric-slab correction (after Komsa and others, Phys. Rev. X 4, 031044), with r²SCAN+rVV10's static polarisabilities and the far atoms' potentials.", "lab_check_and_known_error": "This kind missed its lab check for levels, sites and ionisation energies, and passed it for the type of doping. The levels were measured by tunnelling in Mo and W dichalcogenides on substrates, while these sheets are free, and are themselves uncertain by 0.1 to 0.35 eV. With spin–orbit shifts added, HSE06's one-electron levels missed 21 measured depths by 0.30 eV on average (14% of the gap, against a mark of 10%), mostly by being shallower, and ordered 87% of clearly different pairs rightly. Its charge transition levels missed 12 by 0.29 eV (15%), the screened hybrid's by 0.27 (14%), and both ordered only 55% rightly. HSE06 had the measured type of doping in 24 of 26 cases, and the site, shape or spin in 10 of 14, some of them measured on thicker crystals, and two hosts' ionisation energies missed by 3% on average. Before doubtful measurements were set aside those were 25 of 29, 10 of 15 and, for three hosts, 6%. No formation energy was checked against a measurement. In r²SCAN+rVV10, and mostly in Mo and W dichalcogenides, a cell about twice as large moved formation energies and levels by 0.02 eV on average (under 1% of the mean energy or gap), though a shallow carrier's can move by 0.2. In that functional VASP repeated 49 formation energies to 0.02 eV on average (0.7% of their mean size), and 99 levels to under 0.01 eV (0.3% of the gap). In 59 cases from across this kind, a search with three times the starts found an HSE06 state that was over 0.1 eV lower (4% of a typical gap) at 10 of 195 charges, by up to 0.85 eV, though at none in a Mo or W dichalcogenide.", "definitions": "A defect counts as named while its guests stay near their sites and no other atom leaves its own by most of a bond. Other defects of the same atoms, such as swaps, weren't searched in full. Charge transition levels are thermodynamic, between the lowest shapes and spins found at each charge, and include the weakly screened energy of charging a sheet in vacuum. Of the band gaps, only the screened hybrid's and G₀W₀'s have that energy too, so a level just beyond another method's edge (a negative depth) can be inside a free sheet's gap. The screened hybrid's depths can be a few tenths of an eV too large, as its gap is mostly wider than G₀W₀'s and lacks spin–orbit coupling. A substrate or a dielectric would narrow the gap, and make donors and acceptors shallower. A carrier spreads over the cell if its mean weight on the outer half of the atoms is over 60% of that on all. A charge that is only such a carrier isn't counted, and a method that doesn't hold a charge has no value for its levels. A defect that is positive at mid-gap acts as a donor, and one that is negative as an acceptor, while a neutral one may still be a deep trap. There two charges are given where a level lies within 0.1 eV, and a neutral defect's spread carrier counts as given up. The screening length is 2π times the in-plane polarisability. One-electron levels are Kohn–Sham eigenvalues above that method's valence band, aligned by the far atoms with no charge correction. They're among the ten bands on either side of the last filled one, less those that spread over the cell. Without spin or spin–orbit coupling each holds two electrons. HSE06's solid reservoirs have r²SCAN+rVV10's cells, which are scaled to its own minimum unless they hold layers, chains or molecules. In a limit that is rich in one of the host's elements, the monolayer sets the other's, and no further compound is considered. A method in which the monolayer is unstable against its elements has no such limits. Heights count from the bent sheet, and nearest atoms are in Å from the defect's middle, with z along the normal. Moments are Hirshfeld's. A small v is a vacancy.", "notes": ["At the charge +2, r²SCAN+rVV10 didn't hold a further hole at the defect.", "At the charge -2, r²SCAN+rVV10 didn't hold a further electron at the defect.", "In the screened hybrid the charge +1 is stable over less than 0.15 eV, which is within the method's error."], "host_values": {"lattice_constants_Å": {"HSE06": [3.287], "r²SCAN+rVV10": [3.299], "rev-vdW-DF2": [3.304]}, "bonds_in_HSE06_Å": {"W–Se": [2.52]}, "band_gap_eV": {"HSE06": 2.08, "screened hybrid": 2.58, "r²SCAN+rVV10": 1.7, "rev-vdW-DF2": 1.6, "r²SCAN+rVV10 with spin–orbit coupling": 1.41, "G₀W₀ from r²SCAN, on HSE06's structure": 2.35}, "valence_band_from_the_vacuum_eV": {"HSE06": -5.47, "screened hybrid": -5.77, "r²SCAN+rVV10": -5.34, "rev-vdW-DF2": -5.31, "r²SCAN+rVV10 with spin–orbit coupling": -5.09}, "static_screening_length_in_r²SCAN+rVV10_Å": 44.1, "formation_energy_eV_per_formula_unit": {"HSE06": -1.94, "r²SCAN+rVV10": -1.62, "rev-vdW-DF2": -1.48}}, "formation_energy_when_neutral_eV": {"from solid Br (Cmce)": {"HSE06": 0.66, "r²SCAN+rVV10": 0.65, "rev-vdW-DF2": 0.62}}, "energy_released_as_the_free_neutral_atom_joins_the_sheet_eV": {"HSE06": 0.51, "r²SCAN+rVV10": 0.83, "rev-vdW-DF2": 0.93}, "charge_with_the_Fermi_level_at_mid_gap": {"HSE06": "-1", "screened hybrid": "-1", "r²SCAN+rVV10": "-1", "rev-vdW-DF2": "-1"}, "charges_stable_within_the_gap": {"HSE06": [0, -1], "screened hybrid": [1, 0, -1]}, "charge_transition_levels": [{"transition": "(+1/0)", "from_the_vacuum_eV": {"HSE06": -5.69, "screened hybrid": -5.73, "r²SCAN+rVV10": -5.67, "rev-vdW-DF2": -5.7, "r²SCAN+rVV10 with spin–orbit coupling": -5.66}, "above_the_valence_band_eV": {"HSE06": -0.21, "screened hybrid": 0.04, "r²SCAN+rVV10": -0.33, "rev-vdW-DF2": -0.38, "r²SCAN+rVV10 with spin–orbit coupling": -0.57}, "below_the_conduction_band_eV": {"HSE06": 2.29, "screened hybrid": 2.54, "r²SCAN+rVV10": 2.03, "rev-vdW-DF2": 1.98, "r²SCAN+rVV10 with spin–orbit coupling": 1.98}}, {"transition": "(0/-1)", "from_the_vacuum_eV": {"HSE06": -4.55, "screened hybrid": -4.6, "r²SCAN+rVV10": -4.62, "rev-vdW-DF2": -4.72, "r²SCAN+rVV10 with spin–orbit coupling": -4.6}, "above_the_valence_band_eV": {"HSE06": 0.92, "screened hybrid": 1.17, "r²SCAN+rVV10": 0.72, "rev-vdW-DF2": 0.59, "r²SCAN+rVV10 with spin–orbit coupling": 0.49}, "below_the_conduction_band_eV": {"HSE06": 1.15, "screened hybrid": 1.41, "r²SCAN+rVV10": 0.98, "rev-vdW-DF2": 1.01, "r²SCAN+rVV10 with spin–orbit coupling": 0.93}}], "agreement_of_the_methods": "HSE06, r²SCAN+rVV10 and rev-vdW-DF2 agree on the sign of the formation energy from the elements, and span 0.04 eV, or 6% of the largest. HSE06, screened hybrid, r²SCAN+rVV10 and rev-vdW-DF2 agree on its charge at mid-gap. From the vacuum, the 4 functionals' (+1/0) levels span 0.06 eV, or 3% of HSE06's gap. From the vacuum, the 4 functionals' (0/-1) levels span 0.17 eV, or 8% of HSE06's gap.", "states": [{"charge": 1, "method": "HSE06", "net_spin_μB": 0, "structure": "One Br lies 2.17 Å beyond the sheet's outer plane of atoms, in line with a site of Se along the normal, with 1 Se at 2.34 Å.", "Bader_charges_e": ["Br -0.13"], "one_electron_levels_in_the_gap_eV": {"HSE06": ["0.85: empty, 40% on Se, 33% on Br, 27% on W"], "r²SCAN+rVV10 with spin–orbit coupling": ["0.17 (×2): empty"]}, "charge_correction_eV": 0.77, "nearest_atoms": ["Br 0.00 0.00 3.83", "Se 0.00 0.00 1.50", "Se -1.67 -2.88 1.69", "Se -3.33 0.00 1.69", "Se -1.66 2.88 1.69", "Se 1.67 -2.88 1.69", "Se 1.66 2.88 1.69", "Se 3.33 0.00 1.69"]}, {"charge": 0, "method": "HSE06", "net_spin_μB": 1, "structure": "One Br lies 2.71 Å beyond the sheet's outer plane of atoms, in line with a site of Se along the normal, with 1 Se at 2.75 Å.", "largest_moments_μB": ["Br 0.57", "Se 0.17"], "Bader_charges_e": ["Br -0.30"], "one_electron_levels_in_the_gap_eV": {"HSE06": ["0.85: down, empty, 51% on Br, 28% on Se, 21% on W"], "r²SCAN+rVV10 with spin–orbit coupling": ["0.26: empty"]}, "nearest_atoms": ["Br 0.00 0.00 4.37", "Se -0.03 0.00 1.62", "Se 3.26 0.00 1.67", "Se 1.61 2.85 1.67", "Se 1.62 -2.86 1.67", "Se -1.68 2.85 1.67", "Se -1.68 -2.86 1.67", "Se -3.33 0.00 1.67"]}, {"charge": -1, "method": "HSE06", "net_spin_μB": 0, "structure": "One Br lies 2.72 Å beyond the sheet's outer plane of atoms, in a hollow, with 3 Se at 3.30 Å. No covalent bond's length joins the Br to the sheet.", "Bader_charges_e": ["Br -0.73"], "one_electron_levels_in_the_gap_eV": {"HSE06": ["0.27 (×2): filled, 88% on Br, 7% on Se", "0.44: filled, 64% on Br, 18% on Se, 18% on W"], "r²SCAN+rVV10 with spin–orbit coupling": ["0.27 (×2): filled", "0.33 (×2): filled"]}, "charge_correction_eV": 1.02, "nearest_atoms": ["Br 0.00 0.00 4.39", "Se 0.00 -1.89 1.69", "Se -1.64 0.95 1.69", "Se 1.64 0.95 1.69", "Se -3.28 -1.89 1.67", "Se 3.28 -1.89 1.67", "Se 0.00 3.79 1.67", "W -1.63 -0.94 0.02"], "next_states_found": [{"higher_by_eV": {"HSE06": 0.1}, "net_spin_μB": 0, "structure": "One Br lies 2.84 Å beyond the sheet's outer plane of atoms, in line with a site of W along the normal, with 3 Se at 3.38 (×2) and 3.40 Å. No covalent bond's length joins the Br to the sheet."}]}], "lowest_neutral_shapes_of_the_search": [{"method": "r²SCAN+rVV10, roughly, in the small cell", "above_the_lowest_eV": 0.0, "net_spin_μB": 1, "structure": "One Br lies 2.66 Å beyond the sheet's outer plane of atoms, leaning from its nearest atom, with 1 Se at 2.74 Å."}, {"method": "r²SCAN+rVV10, roughly, in the small cell", "above_the_lowest_eV": 0.12, "net_spin_μB": 1, "structure": "One Br lies 2.65 Å beyond the sheet's outer plane of atoms, in a hollow, with 3 Se at 3.23 and 3.28 (×2) Å. No covalent bond's length joins the Br to the sheet."}], "run_times": ["r²SCAN+rVV10 single point in our DFT code (48 atoms): 18 s on 4 vCPUs (AMD EPYC).", "r²SCAN+rVV10 rough relaxations of the search, up to eight in turn, in our DFT code, 17 runs (49 atoms): 98 to 9,936 s each on 4 vCPUs (AMD EPYC, Intel Xeon).", "relaxations with a learned potential, and not DFT (49 atoms): 8 s on one shared H100.", "relaxations with the learned potential PET-MAD, and not DFT (49 atoms): 82 s on 16 vCPUs (AMD EPYC).", "r²SCAN+rVV10 single point in our DFT code, 5 runs (108 to 109 atoms): 31 to 87 s each on 16 vCPUs (AMD EPYC).", "r²SCAN+rVV10 relaxation in our DFT code, 9 runs (109 atoms): 67 to 11,138 s each on 16 vCPUs (AMD EPYC, Intel Xeon).", "HSE06 single point in our DFT code (108 atoms): 14 s on one H200.", "HSE06 relaxation in our DFT code, 9 runs (109 atoms): 12 to 35 s each on one H200.", "HSE06 search for a lower electronic state in our DFT code, 3 runs (109 atoms): 33 to 52 s each on one H200.", "r²SCAN+rVV10 search for a lower electronic state in our DFT code, 5 runs (109 atoms): 123 to 515 s each on 16 vCPUs (AMD EPYC, Intel Xeon).", "screened hybrid single point in our DFT code (108 atoms): 24 s on one H100.", "screened hybrid single point with a search for a lower electronic state in our DFT code, 3 runs (109 atoms): 40 to 80 s each on one H200.", "rev-vdW-DF2 single point in our DFT code (108 atoms): 27 s on 16 vCPUs (AMD EPYC).", "rev-vdW-DF2 relaxation with a search for a lower electronic state in our DFT code, 3 runs (109 atoms): 56 to 213 s each on 16 vCPUs (AMD EPYC, Intel Xeon).", "r²SCAN+rVV10 spin–orbit single point in our DFT code (108 atoms): 14 s on one H100.", "r²SCAN+rVV10 spin–orbit single point with a search for a lower electronic state in our DFT code, 3 runs (109 atoms): 18 to 28 s each on one H200.", "HSE06 search for a lower electronic state in our DFT code (109 atoms): 59 s on one H100."]}